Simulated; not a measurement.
{"formula": "AgMg2InSe4", "space_group": "I-42m", "property": "point defect", "of": {"defect": "Fe on Mg's site"}, "method": {"name": "HSE06 supercell at one k-point, with the atoms held where r²SCAN+rVV10 left them after a search in PBEsol, and corrected for its size", "program": "VASP 6.6.1, with our DFT code for the band gap and the permittivities, and pydefect 0.10.1 for the correction", "known_error": "Twelve levels of V to Ni in five semiconductors, none an oxide or halide, lay 0.2 eV too near the valence band on average and up to 0.75."}, "notes": ["Charges from +4 to −2 were calculated, in a supercell of 48 atoms whose images lie 11.2 Å apart. There, at one mean-value k-point, away from Γ, VASP relaxed 31 defect structures with PBEsol, and then, with r²SCAN+rVV10, the best at each charge that the defect held. A relaxation stops, often at its first step in the second functional, once it is predicted to gain under 4 meV more in the first or 8 meV in the second, and that gain is counted. One that runs out of steps may have up to 50 meV left. The size correction (after Kumagai and Oba) uses a static permittivity of 8.0 to 8.3 by axis.", "Where Fe has a partly filled d or f shell, its levels are less sure, since its structures and spins are r²SCAN's, and a hybrid too can misplace such a shell.", "An electron that might trap itself beside it wasn't sought. Only the nearest neighbours are listed, so longer bonds may be left out.", "The remaining notes are on the crystal's structure and ground state.", "r²SCAN+rVV10 puts Cu's and Ag's filled d levels too high, so such a compound's gap is typically 0.6 to 1.1 eV too narrow, and can close."], "values": {"host_band_gap_eV": 2.21, "stable_charges": [1, 0], "transition_levels": [{"charges": "+1/0", "above_valence_band_eV": 0.42, "below_conduction_band_eV": 1.79}]}, "structure": {"cell": {"a": 6.051, "c": 11.708}, "sites": [["Ag", "2a", 0, 0, 0], ["Mg", "4d", 0, 0.5, 0.25], ["In", "2b", 0, 0, 0.5], ["Se", "8i", 0.2457, 0.2457, 0.371]], "relaxed_in": "r²SCAN+rVV10", "starting_structure": "a calculated one from the Alexandria database"}, "ground_state": {"method": "r²SCAN+rVV10", "program": "our DFT code", "energy_above_hull_meV_per_atom": 17, "magnetic_order": "none"}, "notes_on_the_results": {"notes": ["VASP then ran HSE06 on three of the defect's structures and on the perfect cell, with the atoms held. Those are the states that were stable in r²SCAN or might become so, and the hybrid hasn't tested any other charge. The valence-band top is the perfect cell's highest level, moved by r²SCAN's step from its k-point to the true top, and the gap of 2.2 eV is HSE06's by our DFT code.", "As the Fermi level rises through the gap, the defect's charge goes from +1 to 0. (+1/0) lies 0.42 eV above the valence-band top and 1.79 eV below the conduction-band bottom. No negative state was found to be stable in the gap.", "Counting from the valence-band top, the study from r²SCAN+rVV10's energies, in the same gap, has (+1/0) at 0.93 eV.", "At a charge of 0, with four unpaired electrons and 96% of the atoms' spin on one Fe, it has 4 Se at 2.46 Å, where Mg had 4 Se at 2.57 Å. At a charge of +1, with five unpaired electrons and 86% of the atoms' spin on one Fe, it has 4 Se at 2.42 Å, where Mg had 4 Se at 2.57 Å."]}, "run_times": {"this_property": ["Our DFT code, r²SCAN single point, 2 runs (8 atoms): 8 s (75 k-points) and 13 s (200 k-points) on 4 vCPUs (AMD EPYC).", "Our DFT code, r²SCAN single point with band energies, 3 runs (8 atoms): from 8 s (75 k-points, bands at 3 k-points) to 15 s (75 k-points, bands at 49 k-points) on 4 vCPUs (AMD EPYC), summing to 34 s.", "Our DFT code, HSE06 single point (8 atoms, 75 k-points): 34 s on 16 vCPUs (AMD EPYC).", "Our DFT code, r²SCAN DFPT Γ-point phonons, permittivity and Born charges with their ground state (8 atoms, 75 k-points, further k-points of its own for the field's response): 42 s on 16 vCPUs (AMD EPYC).", "pydefect, finite-size charge corrections, 37 runs: 2 to 3 s each on 4 vCPUs, summing to 88 s.", "Its runs, timed or not, include those on the perfect crystal, and the semilocal search for the defect's structures."]}}